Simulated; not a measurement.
{"formula": "CsK2IrO4", "space_group": "I4/mmm", "property": "electric field gradients and quadrupole couplings", "method": {"name": "r²SCAN", "program": "dft", "known_error": "These runs use the DFT code's usual PAW data, as the ground state did."}, "notes": ["The gradients are for atoms at rest. Vzz is the tensor's principal value of largest size. A coupling is the size of eQVzz/h, for the isotope's tabulated quadrupole moment Q (Stone, IAEA, INDC(NDS)-0833, 2021).", "Spin–orbit coupling is left out, which can move the gradients at and beside Ir. In our tests it moved some heavy elements' by next to nothing, and Bi's in Bi₂Se₃ by over half.", "The gradients are those of the magnetic state, whose order, uneven filling of the orbitals or slight distortion can give a site a gradient or an asymmetry that the structure's symmetry forbids. Where it makes a site's atoms differ, the largest is given. An NQR line leaves out the hyperfine field of that order, which would split it.", "The gradient at Ir depends on how its open d shell is filled, which spin–orbit coupling, left out here, can change. In our tests on four salts of Fe with nearly degenerate d orbitals, the splittings were mostly 1.6 to 3 times too large.", "The remaining notes are on the crystal's structure and ground state.", "The magnetic orders were compared without spin–orbit coupling, which is strong on Ir, and can change which is lowest.", "r²SCAN can choose the wrong magnetic order, or give one to a crystal that really has none."], "caution": "The crystal's structure or ground state is in some doubt; see the notes after the results.", "structure": {"cell": {"a": 6.635, "c": 7.189}, "sites": [["Cs", "2a", 0, 0, 0], ["K", "4d", 0, 0.5, 0.25], ["Ir", "2b", 0, 0, 0.5], ["O", "8h", 0.3029, 0.3029, 0]], "relaxed_in": "r²SCAN", "starting_structure": "a calculated one from the Alexandria database"}, "values": {"sites": {"Cs": {"Vzz_1e21_V_per_m2": 13.5, "asymmetry": 0.0, "isotope": "133Cs", "quadrupole_coupling_size_MHz": 1.12, "highest_NQR_line_MHz": 0.24}, "K": {"Vzz_1e21_V_per_m2": 0.74, "asymmetry": 0.0, "isotope": "39K", "quadrupole_coupling_size_MHz": 1.08, "highest_NQR_line_MHz": 0.539}, "Ir": {"Vzz_1e21_V_per_m2": 26.2, "asymmetry": 0.0, "Vzz_axis": "along c", "isotope": "191Ir", "quadrupole_coupling_size_MHz": 517, "highest_NQR_line_MHz": 258}, "O": {"Vzz_1e21_V_per_m2": -1.94, "asymmetry": 0.53, "isotope": "17O", "quadrupole_coupling_size_MHz": 1.2, "highest_NQR_line_MHz": 0.343}}}, "ground_state": {"method": "r²SCAN", "program": "dft", "energy_above_hull_meV_per_atom": 55, "magnetic_order": "antiferromagnetic"}, "notes_on_the_results": {"notes": ["By Löwdin's projections in the DFT code, Ir's d orbitals hold 6.81 electrons, and dxy + dx²−y² − (dxz + dyz)/2 − dz² is −1.13, with z along the axis of Vzz. These counts move charge from anions to cations, so they compare only between sites with like neighbours, and to about 0.03 electron. A positive imbalance makes Vzz more positive, but uneven p orbitals, which aren't counted, often outweigh it.", "The gradient at Ir is less sure than the known error says.", "The remaining notes are on the crystal's structure and ground state.", "Without a U, the gap in r²SCAN of a compound with moments on an open d shell can be several times too narrow.", "We don't give the band gap with spin–orbit coupling, which is in doubt."]}, "run_times": {"this_property": ["r²SCAN single point with electric field gradients (16 atoms, 128 k-points, spin-polarised): 65 s on 4 vCPUs (Intel Xeon).", "r²SCAN single point (16 atoms, 128 k-points, spin-polarised): 30 s on 4 vCPUs (Intel Xeon).", "Together these used 6.3 vCPU-minutes."]}}